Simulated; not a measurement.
{"material": "Os(0001) on SrO(110) (rock salt structure)", "family": "metal films on oxides and halides", "design": {"metal": "Os(0001)", "substrate": "SrO(110)"}, "interface": "Os(0001) on SrO(110) (rock salt structure)", "metal_structure": "hcp", "model": "A clean film on a clean face, at 0 K. It is strained to a common cell with at least six of its atoms to a layer, and never to a smaller one or a multiple of that, even where the two lattices match, so it usually meets the face at many different sites. The work of adhesion is the work to part them, or twice the metal's surface energy if that is less. The contact angle follows from it by the Young–Dupré equation.", "method": "r²SCAN+rVV10 with PAW at 450 eV, in the DFT code. The learned potential PET-MAD searched for the face's reconstruction and the film's placing, and DFT relaxed the lowest that it found, with the ceramic's lower half held and the film's outer layers rigid. There is no dipole correction. Each material's crystal and surface energy, and an insulator's band edges, were calculated once beforehand, and aren't among this design's timed runs.", "check_against_measurements": {"summary": "The work of adhesion was compared with published wetting, mostly read at second hand (Harding 1970, Ogino 1973, Li 1992, Gladkikh 2015, and others). Nearly all is of liquid drops, whose works were divided by 0.78, the median ratio of the liquids' measured tensions to the calculated surface energies. On 46 pairs, changes were 0.73 J/m² off, against 0.84 for predicting none, but changes of substrate alone were no better than predicting none, and Fe, Co and Ni on silica came out about 1 J/m² too low. So the least change is supported only for a change of metal. A single contact angle, fitted to all pairs, does better, at 0.60. Pairs that reacted in the laboratory were left out, though some are allowed here, such as Ti on MgO. The angle was not scored, and the height and the barrier are unchecked. Three pairs that were found later, on Y₂O₃ and BaTiO₃, were missed by 0.4 to 0.6 J/m², and leave those figures nearly as they are. Only 16 of the listed crystals were compared, so the rest are unchecked, as are films of Sb, Bi and compounds.", "properties": {"work of adhesion": {"bar": "missed, with an error in a change of 0.73 J/m² where at most 0.45 was allowed, and 73% of signs right where 80% were needed", "least_change_taken_as_resolved": "0.8 J/m²"}}, "failed": {"a work of adhesion's change between two substrates": "an error in a change of 0.68 J/m², against a bar of 0.45 and 0.60 for predicting no change"}}, "work_of_adhesion_J_per_m2": 1.33, "work_to_part_J_per_m2": 1.33, "work_to_part_before_sides_relax_J_per_m2": 1.89, "work_to_part_by_PET_MAD_J_per_m2": 0.95, "given_back_as_sides_relax_J_per_m2": {"film": 0.22, "ceramic": 0.35}, "contact_angle_degrees": 130, "metal_surface_energy_J_per_m2": 3.64, "ceramic_surface_energy_mean_of_both_faces_J_per_m2": 1.51, "first_layer_above_highest_ceramic_atom_angstrom": 2.27, "first_layer_to_nearest_ceramic_atom": {"Os–O": {"least_angstrom": 2.13, "mean_angstrom": 3.14, "film_atoms": 17, "film_atoms_near_the_least": 4, "near_means_within_angstrom": 0.35}, "Os–Sr": {"least_angstrom": 2.86, "mean_angstrom": 3.28, "film_atoms": 17, "film_atoms_near_the_least": 6, "near_means_within_angstrom": 0.35}}, "in_the_top_angstrom_of_a_cell_of_the_bare_face": "1 Sr and 1 O", "area_angstrom2": 112.1, "film_principal_strains": [0.0284, -0.0068], "angle_as_laid_between_film_shortest_in_plane_bond_and_face_shortest_repeat_degrees": 19.5, "k_mesh": [4, 2, 1], "electron_barrier_with_HSE06_edges_eV": 1.86, "ceramic_HSE06_gap_on_its_mesh_eV": 4.79, "barrier_range_over_the_middle_atoms_eV": 0.8, "barrier_definition": "The bulk's HSE06 conduction edge, lined up on the electrostatic potential at the slab's middle atoms, less the slab's r²SCAN+rVV10 Fermi level. The range is the span of those atoms' line-ups. That span is between single sites of a thin, relaxed slab, and isn't the mean's error. In 173 test designs the innermost atoms alone moved the mean by at most about 0.25 eV.", "bulk_HSE06_and_r2SCAN_edges_seconds_on_16_CPUs": 6, "structure_relaxed_by_PET_MAD": {"cell_angstrom": [[7.269, 0.0, 0.0], [0.0, 15.421, 0.0], [0.0, 0.0, 27.179]], "elements": ["O", "O", "O", "O", "O", "O", "Sr", "Sr", "Sr", "Sr", "Sr", "Sr", "O", "O", "O", "O", "O", "O", "Sr", "Sr", "Sr", "Sr", "Sr", "Sr", "O", "O", "O", "O", "O", "O", "Sr", "Sr", "Sr", "Sr", "Sr", "Sr", "O", "O", "O", "O", "O", "O", "Sr", "Sr", "Sr", "Sr", "Sr", "Sr", "O", "O", "O", "O", "O", "O", "Sr", "Sr", "Sr", "Sr", "Sr", "Sr", "Os", "Os", "Os", "Os", "Os", "Os", "Os", "Os", "Os", "Os", "Os", "Os", "Os", "Os", "Os", "Os", "Os", "Os", "Os", "Os", "Os", "Os", "Os", "Os", "Os", "Os", "Os", "Os", "Os", "Os", "Os", "Os", "Os", "Os", "Os", "Os", "Os", "Os", "Os", "Os", "Os", "Os", "Os", "Os", "Os", "Os", "Os", "Os", "Os", "Os", "Os", "Os", "Os", "Os", "Os", "Os", "Os", "Os", "Os", "Os", "Os", "Os", "Os", "Os", "Os", "Os", "Os", "Os"], "positions_angstrom": [[7.269, 2.57, 5.587], [7.269, 7.71, 5.587], [7.269, 12.85, 5.587], [3.634, 2.57, 5.587], [3.634, 7.71, 5.587], [3.634, 12.85, 5.587], [7.268, 15.42, 5.5], [7.268, 5.14, 5.5], [7.268, 10.28, 5.5], [3.634, 15.42, 5.5], [3.634, 5.14, 5.5], [3.634, 10.28, 5.5], [1.816, 15.421, 7.137], [1.816, 5.14, 7.137], [1.816, 10.28, 7.137], [5.451, 15.421, 7.137], [5.451, 5.14, 7.137], [5.451, 10.28, 7.137], [1.817, 2.57, 7.178], [1.817, 7.71, 7.178], [1.817, 12.85, 7.178], [5.451, 2.57, 7.178], [5.451, 7.71, 7.178], [5.451, 12.85, 7.178], [0.0, 2.57, 9.046], [0.0, 7.71, 9.046], [0.0, 12.851, 9.046], [3.635, 2.57, 9.046], [3.635, 7.71, 9.046], [3.635, 12.851, 9.046], [0.0, 0.0, 9.046], [0.0, 5.14, 9.046], [0.0, 10.281, 9.046], [3.635, 0.0, 9.046], [3.635, 5.14, 9.046], [3.635, 10.281, 9.046], [1.814, -0.002, 10.812], [1.827, 5.183, 10.896], [1.804, 10.238, 10.893], [5.452, 0.003, 10.833], [5.421, 5.138, 10.856], [5.486, 10.285, 10.854], [1.819, 2.542, 10.898], [1.822, 7.712, 11.026], [1.812, 12.879, 10.891], [5.426, 2.542, 10.837], [5.456, 7.713, 10.969], [5.481, 12.88, 10.841], [7.211, 2.673, 12.348], [7.108, 7.944, 12.897], [7.429, 13.157, 12.966], [3.43, 2.263, 12.951], [3.79, 7.498, 12.877], [3.682, 12.744, 12.332], [7.268, 0.17, 12.534], [7.241, 5.046, 12.537], [7.27, 10.374, 12.562], [3.638, -0.174, 12.531], [3.636, 5.048, 12.561], [3.662, 10.372, 12.528], [3.731, 4.558, 15.348], [1.143, 3.662, 15.285], [5.9, 2.724, 15.257], [4.074, 7.345, 15.032], [1.598, 6.317, 15.274], [6.245, 5.427, 15.314], [4.6, 10.026, 15.315], [1.997, 9.127, 15.266], [6.789, 8.102, 15.052], [4.947, 12.73, 15.262], [2.442, 11.802, 15.284], [7.105, 10.883, 15.351], [5.433, 15.446, 15.278], [2.836, 14.495, 15.31], [0.287, 13.528, 15.073], [3.302, 17.349, 15.058], [0.751, 16.351, 15.317], [4.705, 5.834, 17.354], [2.138, 4.872, 17.371], [6.857, 3.948, 17.368], [5.171, 8.458, 17.277], [2.608, 7.596, 17.318], [7.282, 6.708, 17.329], [5.552, 11.25, 17.387], [2.988, 10.315, 17.361], [0.431, 9.361, 17.329], [6.029, 13.921, 17.311], [3.446, 13.031, 17.376], [0.872, 12.154, 17.349], [6.422, 16.667, 17.367], [3.847, 15.79, 17.322], [1.276, 14.827, 17.34], [4.308, 3.012, 17.326], [1.76, 17.575, 17.349], [3.718, 4.564, 19.524], [1.152, 3.657, 19.524], [5.856, 2.75, 19.524], [4.146, 7.285, 19.524], [1.58, 6.378, 19.524], [6.284, 5.471, 19.524], [4.573, 10.007, 19.524], [2.007, 9.1, 19.524], [6.711, 8.192, 19.524], [5.001, 12.728, 19.524], [2.435, 11.821, 19.524], [7.139, 10.914, 19.524], [5.428, 15.449, 19.524], [2.863, 14.542, 19.524], [0.297, 13.635, 19.524], [3.29, 17.264, 19.524], [0.725, 16.356, 19.524], [4.716, 5.774, 21.68], [2.15, 4.866, 21.68], [6.854, 3.959, 21.68], [5.143, 8.495, 21.68], [2.578, 7.588, 21.68], [7.281, 6.681, 21.68], [5.571, 11.216, 21.68], [3.005, 10.309, 21.68], [0.44, 9.402, 21.68], [5.999, 13.938, 21.68], [3.433, 13.03, 21.68], [0.867, 12.123, 21.68], [6.426, 16.659, 21.68], [3.86, 15.752, 21.68], [1.295, 14.845, 21.68], [4.288, 3.052, 21.68], [1.722, 17.566, 21.68]]}, "structure_relaxed_by_DFT": {"cell_angstrom": [[7.269, 0.0, 0.0], [0.0, 15.421, 0.0], [0.0, 0.0, 27.179]], "elements": ["O", "O", "O", "O", "O", "O", "Sr", "Sr", "Sr", "Sr", "Sr", "Sr", "O", "O", "O", "O", "O", "O", "Sr", "Sr", "Sr", "Sr", "Sr", "Sr", "O", "O", "O", "O", "O", "O", "Sr", "Sr", "Sr", "Sr", "Sr", "Sr", "O", "O", "O", "O", "O", "O", "Sr", "Sr", "Sr", "Sr", "Sr", "Sr", "O", "O", "O", "O", "O", "O", "Sr", "Sr", "Sr", "Sr", "Sr", "Sr", "Os", "Os", "Os", "Os", "Os", "Os", "Os", "Os", "Os", "Os", "Os", "Os", "Os", "Os", "Os", "Os", "Os", "Os", "Os", "Os", "Os", "Os", "Os", "Os", "Os", "Os", "Os", "Os", "Os", "Os", "Os", "Os", "Os", "Os", "Os", "Os", "Os", "Os", "Os", "Os", "Os", "Os", "Os", "Os", "Os", "Os", "Os", "Os", "Os", "Os", "Os", "Os", "Os", "Os", "Os", "Os", "Os", "Os", "Os", "Os", "Os", "Os", "Os", "Os", "Os", "Os", "Os", "Os"], "positions_angstrom": [[7.269, 2.57, 5.587], [7.269, 7.71, 5.587], [7.269, 12.85, 5.587], [3.634, 2.57, 5.587], [3.634, 7.71, 5.587], [3.634, 12.85, 5.587], [7.268, 15.42, 5.5], [7.268, 5.14, 5.5], [7.268, 10.28, 5.5], [3.634, 15.42, 5.5], [3.634, 5.14, 5.5], [3.634, 10.28, 5.5], [1.816, 15.421, 7.137], [1.816, 5.14, 7.137], [1.816, 10.28, 7.137], [5.451, 15.421, 7.137], [5.451, 5.14, 7.137], [5.451, 10.28, 7.137], [1.817, 2.57, 7.178], [1.817, 7.71, 7.178], [1.817, 12.85, 7.178], [5.451, 2.57, 7.178], [5.451, 7.71, 7.178], [5.451, 12.85, 7.178], [0.0, 2.57, 9.046], [0.0, 7.71, 9.046], [0.0, 12.851, 9.046], [3.635, 2.57, 9.046], [3.635, 7.71, 9.046], [3.635, 12.851, 9.046], [0.0, 0.0, 9.046], [0.0, 5.14, 9.046], [0.0, 10.281, 9.046], [3.635, 0.0, 9.046], [3.635, 5.14, 9.046], [3.635, 10.281, 9.046], [1.818, 0.003, 10.805], [1.833, 5.186, 10.856], [1.799, 10.237, 10.853], [5.45, 0.005, 10.809], [5.414, 5.154, 10.829], [5.493, 10.269, 10.829], [1.829, 2.543, 10.89], [1.819, 7.714, 10.968], [1.806, 12.881, 10.884], [5.426, 2.548, 10.828], [5.455, 7.716, 10.956], [5.484, 12.877, 10.834], [7.221, 2.717, 12.332], [7.13, 7.956, 12.897], [7.434, 13.175, 12.947], [3.433, 2.249, 12.969], [3.762, 7.489, 12.859], [3.681, 12.709, 12.318], [7.254, 0.193, 12.518], [7.237, 5.08, 12.512], [7.278, 10.37, 12.536], [3.648, -0.196, 12.529], [3.632, 5.072, 12.528], [3.665, 10.345, 12.506], [3.739, 4.56, 15.338], [1.151, 3.64, 15.279], [5.89, 2.726, 15.256], [4.077, 7.333, 15.056], [1.587, 6.317, 15.274], [6.248, 5.429, 15.31], [4.604, 10.025, 15.307], [2.006, 9.111, 15.274], [6.764, 8.129, 15.079], [4.954, 12.724, 15.252], [2.444, 11.801, 15.279], [7.101, 10.903, 15.344], [5.432, 15.433, 15.273], [2.827, 14.513, 15.316], [0.284, 13.543, 15.065], [3.305, 17.333, 15.069], [0.75, 16.333, 15.314], [4.711, 5.806, 17.347], [2.135, 4.864, 17.344], [6.853, 3.948, 17.341], [5.156, 8.458, 17.298], [2.599, 7.583, 17.333], [7.281, 6.699, 17.33], [5.554, 11.223, 17.369], [2.993, 10.297, 17.336], [0.427, 9.369, 17.317], [6.02, 13.926, 17.321], [3.445, 13.029, 17.359], [0.869, 12.148, 17.347], [6.419, 16.646, 17.353], [3.856, 15.771, 17.326], [1.274, 14.827, 17.342], [4.296, 3.013, 17.332], [1.75, 17.559, 17.351], [3.715, 4.552, 19.469], [1.149, 3.645, 19.469], [5.853, 2.738, 19.469], [4.143, 7.274, 19.469], [1.577, 6.366, 19.469], [6.281, 5.459, 19.469], [4.57, 9.995, 19.469], [2.005, 9.088, 19.469], [6.708, 8.181, 19.469], [4.998, 12.716, 19.469], [2.432, 11.809, 19.469], [7.136, 10.902, 19.469], [5.426, 15.438, 19.469], [2.86, 14.53, 19.469], [0.294, 13.623, 19.469], [3.288, 17.252, 19.469], [0.722, 16.345, 19.469], [4.713, 5.762, 21.625], [2.147, 4.855, 21.625], [6.851, 3.948, 21.625], [5.14, 8.483, 21.625], [2.575, 7.576, 21.625], [7.279, 6.669, 21.625], [5.568, 11.204, 21.625], [3.002, 10.297, 21.625], [0.437, 9.39, 21.625], [5.996, 13.926, 21.625], [3.43, 13.019, 21.625], [0.864, 12.112, 21.625], [6.423, 16.647, 21.625], [3.858, 15.74, 21.625], [1.292, 14.833, 21.625], [4.285, 3.04, 21.625], [1.72, 17.554, 21.625]]}, "notes_on_the_results": {"warnings": ["The ceramic's top, from which the height is taken, is at its highest O, and 0.38 Å above the bare face's. Of the atoms in its outer 1 Å, 4 of 6 O have risen by 0.36 to 0.47 Å and 2 of 6 O have sunk by 0.17 to 0.19 Å. The rest have kept their heights within 0.1 Å."]}, "run_times": ["search of a film's placings with PET-MAD (128 atoms): 111 s on 16 vCPUs (AMD EPYC).", "r²SCAN+rVV10 relaxation of a slab, 5 runs (60 to 128 atoms): 25 to 441 s each on 16 vCPUs (AMD EPYC).", "r²SCAN+rVV10 levels of a slab (128 atoms): 111 s on 16 vCPUs (AMD EPYC)."]}